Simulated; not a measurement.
{"formula": "Sr3Ag8Al3", "space_group": "C2/m", "property": "plasma frequency and Fermi velocity", "method": {"name": "r²SCAN", "program": "The DFT code and BoltzTraP2 26.3.1", "known_error": "In our tests on 28 metals, its plasma frequencies missed the measured ones by 13% in the median and were mostly too high, most of all in the magnets Fe and FeSn, at 1.7 and 2.6 times the measured."}, "notes": ["BoltzTraP2 interpolated the bands from 1412 irreducible k-points. The sums over the Fermi surface are at 300 K, without spin–orbit coupling. The plasma frequency is Drude's, unscreened. All electrons are taken to have one mean free path λ, which isn't calculated. Correlations that make electrons heavier are left out."], "structure": {"cell": {"a": 16.712, "b": 4.606, "c": 9.458, "beta": 121.08}, "sites": [["Sr", "2a", 0, 0, 0], ["Sr", "4i", 0.2975, 0, 0.3355], ["Ag", "4i", 0.1097, 0, 0.3834], ["Ag", "4i", 0.132, 0, 0.8314], ["Ag", "4i", 0.3548, 0, 0.7473], ["Ag", "4i", 0.4869, 0, 0.3089], ["Al", "2c", 0, 0, 0.5], ["Al", "4i", 0.3186, 0, 0.9943]], "relaxed_in": "r²SCAN", "starting_structure": "a calculated one from the Alexandria database"}, "values": {"plasma_frequency_eV": 3.86, "rms_fermi_velocity_1e5_m_per_s": 5.45, "resistivity_times_mean_free_path_1e-16_ohm_m2": 19.9, "lowest_plasma_frequency_eV": 3.24, "highest_plasma_frequency_eV": 4.48, "resistivity_times_mean_free_path_along_best_axis_1e-16_ohm_m2": 14.2, "resistivity_times_mean_free_path_along_worst_axis_1e-16_ohm_m2": 27.1}, "ground_state": {"method": "r²SCAN", "program": "dft", "energy_above_hull_meV_per_atom": 58, "magnetic_order": "none"}, "notes_on_the_results": {"notes": ["The plasma frequency is 4.48 eV along b, 3.75 at 11° from the normal to the ab plane and 3.24 at 11° from a, with a root mean square of 3.86. On their own k-mesh, these sums have 0.43 states per eV and atom at the Fermi level.", "The resistivity times λ is 14.2 × 10⁻¹⁶ Ω m² along b, 23.0 at 3° from the normal to the ab plane and 27.1 at 3° from a, with a harmonic mean of 19.9."]}, "run_times": {"this_property": ["r²SCAN single point with band energies, 8 runs (14 atoms, 144 k-points): from 10 s (bands at 72 k-points) to 59 s (bands at 320 k-points) on 16 vCPUs, summing to 3.9 min.", "BoltzTraP2, band interpolation and Boltzmann transport, 4 runs (14 atoms, 8 bands): from 3 s (72 irreducible k-points) to 13 s (1,412 irreducible k-points) on 4 vCPUs, summing to 27 s.", "Together these used 64 vCPU-minutes."]}}